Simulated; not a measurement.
{"formula": "C10H14ClNO3", "space_group": "P2_1", "property": "orbital make-up of the electronic states", "method": {"name": "r²SCAN+rVV10, with Löwdin's projections of the states", "program": "our DFT code", "known_error": "In our tests on 61 crystals, our DFT code and VASP agreed within 0.05 eV on a centre and 1 point on a share nine times in ten, but another choice of orbitals often changes a share by 10 to 60% of itself, and typically moves a centre by 0.1 eV, or by 0.3 for an early metal's d and 0.7 for a metal's p."}, "notes": ["Our DFT code projects the states on free atoms' orbitals, made orthogonal by Löwdin's method, and our own script averages over energy, so counts and shares are approximate.", "A shell's centre is the mean energy of the middle 80% of its filled states, over all its element's atoms, and its marks are the means around their 10% and 90% points. Its count includes its share of the bonds, so a formally empty shell has one too.", "Energies are from the valence-band top, and states are counted down to −12 eV. A shell may have gaps between its marks, so its centre is a mean and needn't be a level. Weight in a distant band can pull a mark far out, and the centre too.", "The shares of the highest filled and the lowest empty state are means over any states that are degenerate with them. Those within 0.3 eV can differ, since a flatter band nearby can outweigh that state.", "The rest of the states lies in shells that aren't named, such as most elements' outer s, or in no orbital, as between the atoms.", "The remaining notes are on the crystal's structure and ground state.", "In a crystal of molecules, the gap in r²SCAN+rVV10 was typically 35 to 45% narrower than by G₀W₀ in our tests."], "caution": "Some of these results are doubtful; see the notes after them.", "structure": {"cell": {"a": 9.515, "b": 5.388, "c": 11.245, "beta": 110.67}, "sites": [["C", "2a", 0.0429, -0.0144, 0.1398], ["C", "2a", 0.1903, 0.6552, 0.8719], ["C", "2a", 0.1568, 0.6245, 0.5703], ["C", "2a", 0.1782, 0.5, 0.47], ["C", "2a", 0.2013, 0.9993, 0.7171], ["C", "2a", 0.2289, 0.8501, 0.6145], ["C", "2a", 0.2654, 0.8906, 0.8511], ["C", "2a", 0.2707, 0.6012, 0.4098], ["C", "2a", 0.3254, 0.9433, 0.5563], ["C", "2a", 0.3463, 0.8233, 0.4547], ["H", "2a", 0.0044, 0.9384, 0.039], ["H", "2a", 0.0306, 0.8256, 0.1947], ["H", "2a", 0.0801, 0.5451, 0.6123], ["H", "2a", 0.0812, 0.027, 0.696], ["H", "2a", 0.1227, 0.3249, 0.4361], ["H", "2a", 0.1584, 0.05, 0.1736], ["H", "2a", 0.2517, 0.0287, 0.9174], ["H", "2a", 0.2515, 0.1827, 0.7215], ["H", "2a", 0.3373, 0.5819, 0.2685], ["H", "2a", 0.3824, 0.118, 0.5892], ["H", "2a", 0.4525, 0.6825, 0.8475], ["H", "2a", 0.4731, 0.8232, 0.9861], ["H", "2a", 0.4182, 0.9046, 0.4088], ["H", "2a", 0.481, 0.9935, 0.8635], ["O", "2a", 0.044, 0.6921, 0.8412], ["O", "2a", 0.2557, 0.4629, 0.9127], ["O", "2a", 0.2813, 0.4789, 0.3081], ["N", "2a", 0.4288, 0.8424, 0.8884], ["Cl", "2a", 0.4361, 0.8396, 0.1711]], "relaxed_in": "r²SCAN+rVV10", "starting_structure": "a measured one from the Crystallography Open Database"}, "values": {"filled_shells": {"C 2p": {"electrons_per_atom": 2.7, "centre_eV": -5.28, "lower_mark_eV": -9.6, "upper_mark_eV": -1.3}, "H 1s": {"electrons_per_atom": 0.6, "centre_eV": -6.29, "lower_mark_eV": -10.1, "upper_mark_eV": -3.1}, "O 2p": {"electrons_per_atom": 4.5, "centre_eV": -4.81, "lower_mark_eV": -8.7, "upper_mark_eV": -1.9}, "N 2p": {"electrons_per_atom": 3.9, "centre_eV": -8.49, "lower_mark_eV": -10.0, "upper_mark_eV": -5.0}, "Cl 3p": {"electrons_per_atom": 5.7, "centre_eV": -1.83, "lower_mark_eV": -2.7, "upper_mark_eV": -1.6}}, "shares_within_0.3_eV_of_the_valence_band_top_percent": {"C 2p": 73, "O 2p": 24, "H 1s": 1, "the rest": 1}, "shares_within_0.3_eV_of_the_conduction_band_bottom_percent": {"C 2p": 63, "O 2p": 25, "H 1s": 6, "the rest": 7}, "shares_of_the_highest_filled_state_percent": {"C 2p": 74, "O 2p": 23, "H 1s": 1, "the rest": 1}, "shares_of_the_lowest_empty_state_percent": {"C 2p": 66, "O 2p": 23, "H 1s": 5, "the rest": 6}}, "ground_state": {"method": "r²SCAN+rVV10", "program": "our DFT code", "energy_above_hull_meV_per_atom": 168, "magnetic_order": "none"}, "notes_on_the_results": {"notes": ["What a shell has below the lowest energy that is counted, as in the 2s bands of N, O and F, is left out, so its count can be short. That limit may run through a band here, so the marks and centres of H 1s and N 2p may depend on it.", "The remaining notes are on the crystal's structure and ground state.", "The crystal's relaxation moved far from the starting structure.", "Its volume ends 6% smaller than in the measured structure from which it began. The calculation leaves out thermal and zero-point expansion."]}, "run_times": {"this_property": ["Our DFT code, r²SCAN+rVV10 single point with density of states (58 atoms, 45 k-points, 462-point k-mesh for the density of states): 2.1 min on 16 vCPUs (AMD EPYC)."]}}